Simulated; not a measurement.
{"formula": "Rb3NiO3", "space_group": "Cmcm", "property": "band gap", "method": {"name": "HSE06, without phonons or spin–orbit coupling", "program": "dft", "known_error": "In our tests on 44 magnetic insulators of 3d metals, HSE06 missed the measured gap, mostly an edge of absorption, by 0.7 eV on average, and was usually too wide."}, "notes": ["Whether the gap is direct is judged in the zone of the magnetic cell, which is twice as large as the crystal's primitive cell and folds its bands.", "Excitations within a partly filled d shell can absorb light far below this gap.", "The remaining notes are on the crystal's structure and ground state.", "r²SCAN+U can choose the wrong magnetic order, or give one to a crystal that really has none."], "values": {"band_gap_eV": 2.81, "gap_type": "indirect", "least_direct_gap_eV": 2.84, "sizes_of_the_largest_moments_within_atomic_spheres_μB": {"Ni": 1.8, "O": 0.38}}, "structure": {"cell": {"a": 9.236, "b": 11.271, "c": 5.789}, "sites": [["Rb", "4c", 0, 0.1063, 0.25], ["Rb", "8g", 0.2061, 0.3829, 0.25], ["Ni", "4c", 0, 0.7007, 0.25], ["O", "4c", 0, 0.8632, 0.25], ["O", "8g", 0.1731, 0.6392, 0.25]], "relaxed_in": "r²SCAN+U (U = 2.4 eV on Ni)", "starting_structure": "a calculated one from the Alexandria database"}, "ground_state": {"method": "r²SCAN+U", "program": "dft", "energy_above_hull_meV_per_atom": 30, "band_gap_eV": 1.63, "magnetic_order": "antiferromagnetic"}, "notes_on_the_results": {"notes": ["The remaining notes are on the crystal's structure and ground state.", "The crystal lies 30 meV per atom above another structure of this formula, one built by analogy with a form of Rb₃MnO₃, in space group C2/m."]}, "run_times": {"this_property": ["HSE06 single point with band energies (28 atoms, 12 k-points, bands at 4 k-points, spin-polarised): 1.9 min on 32 vCPUs (Intel Xeon)."]}}